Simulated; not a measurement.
{"formula": "YGa2", "space_group": "P6/mmm", "property": "surface energy and work function", "of": {"face": "(0 0 0 1)", "terminations": ["Y, with 2 Ga at 2.07 Å beneath it as cut", "2 Ga, with Y at 2.07 Å beneath it as cut"]}, "method": {"name": "r²SCAN on a slab", "program": "dft", "known_error": "In our r²SCAN tests, work functions were 0.2 eV too low on average and up to 0.7 (37 faces of 16 crystals), and five elements' mean surface energies within 21% of measurement; compounds' are untested."}, "notes": ["The surface stress is rough: in our test on one face of a metal, it went from 0.8 to 1.9 N/m with the mesh and the thickness.", "The cut breaks 39.7 Y–Ga (3.18 Å) bonds per nm², for the two new faces together.", "The slab's two sides differ, so its energy and stress are their means, and any pair of numbers is in the order of the terminations.", "The slab is bare and stoichiometric. A learned potential (PET-OMat) chose its cut and starting positions, from which r²SCAN relaxed it, with its middle held. A reconstruction may have been missed, and no other thickness was tried."], "caution": "The crystal's structure or ground state is in some doubt; see the notes after the results.", "values": {"mean_surface_energy_J_per_m2": 1.63, "work_function_eV": [3.62, 4.41], "mean_tensile_surface_stress_averaged_over_directions_N_per_m": -1.2, "outer_atoms_move_out_from_slab_middle_A": [{"Y": -0.17}, {"Ga": -0.24}]}, "structure": {"cell": {"a": 4.176, "c": 4.135}, "sites": [["Y", "1a", 0, 0, 0], ["Ga", "2d", "1/3", "2/3", 0.5]], "relaxed_in": "r²SCAN", "starting_structure": "a measured one from the Crystallography Open Database", "slab": {"atoms": 12, "thickness_A": 16.5, "surface_cell": {"a": 4.18, "b": 4.18, "gamma": 120.0}}}, "ground_state": {"method": "r²SCAN", "program": "dft", "energy_above_hull_meV_per_atom": 0, "magnetic_order": "none"}, "notes_on_the_results": {"notes": ["The remaining notes are on the crystal's structure and ground state.", "Learned potentials relaxed some other structures of this formula and put them higher, and DFT didn't calculate them, so one may still be lower."]}, "run_times": {"this_property": ["The learned potential PET-OMat, first guess at the structure, which DFT may not use (3 atoms): 7 s on 4 vCPUs (Intel Xeon).", "The learned potential PET-OMat, screening and relaxations of candidate slabs, 3 runs (at most 112 atoms): from 40 s (1 face) to 2.2 min (12 faces) on 16 vCPUs, summing to 3.7 min.", "r²SCAN relaxation in a fixed cell (18 atoms, 81 k-points, cell with vacuum, 5 steps): 49 s on 4 vCPUs (AMD EPYC 9R45).", "r²SCAN single point, 2 runs: 23 s (3 atoms, 4,056 k-points) and 56 s (18 atoms, 169 k-points, cell with vacuum) on 4 vCPUs (AMD EPYC 9R45).", "r²SCAN relaxation in a fixed cell, 3 runs (cell with vacuum): from 8 s (12 atoms, 81 k-points, 4 steps) to 20 s (24 atoms, 45 k-points, 5 steps) on 16 vCPUs (AMD EPYC), summing to 37 s.", "r²SCAN single point, 4 runs: from 10 s (3 atoms, 2,704 k-points) to 72 s (6 atoms, 1,638 k-points) on 4 vCPUs (Intel Xeon), summing to 2.5 min.", "r²SCAN single point, 2 runs (cell with vacuum): 9 s (12 atoms, 182 k-points) and 16 s (24 atoms, 91 k-points) on 16 vCPUs (AMD EPYC).", "Together these used 95 vCPU-minutes.", "These runs were for 4 cuts of its faces together."]}}